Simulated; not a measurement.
{"formula": "K2NaP", "space_group": "P6_3/mmc", "property": "relaxed structure and formation energy", "method": {"name": "r²SCAN+rVV10", "program": "dft"}, "notes": ["A learned potential took the relaxation's first steps, and DFT finished it. No distortion of lower symmetry was looked for, except any that an order of spins or orbitals brings, so the crystal may be unstable against one.", "The hull is built from a list of measured and predicted phases of these elements, in the same method. Most of those were relaxed by a learned potential and then loosely by DFT, which in a few left the potential's cell as it was.", "The formation energy is relative to bcc K, bcc Na and black P (measured enthalpies usually start from red P or else from white P, which lies higher).", "Our list of phases has no other structure of this formula, so none was compared."], "caution": "Some of these results are doubtful; see the notes after them.", "structure": {"cell": {"a": 5.183, "c": 10.233}, "sites": [["K", "4f", "1/3", "2/3", 0.5853], ["Na", "2b", 0, 0, 0.25], ["P", "2c", "1/3", "2/3", 0.25]], "relaxed_in": "r²SCAN+rVV10", "before_relaxation": {"source": "a calculated one, made by putting other elements into a structure from the Materials Project or the Crystallography Open Database and relaxing it with the learned potential PET-OMat", "space_group": "P6_3/mmc", "cell": {"a": 5.251, "c": 10.442}, "sites": [["K", "4f", "1/3", "2/3", 0.5863], ["Na", "2b", 0, 0, 0.25], ["P", "2c", "1/3", "2/3", 0.25]]}}, "values": {"formation_energy_eV_per_atom": -0.419, "energy_above_hull_meV_per_atom": 0, "cohesive_energy_eV_per_atom": 2.05, "band_gap_eV": 0.8, "gap_is_direct": true, "least_direct_gap_eV": 0.8, "density_g_per_cm3": 1.84, "volume_Å3_per_atom": 29.76, "magnetic_order": "none", "dimensions_of_bonding": 3, "is_polar": false, "nearest_neighbours_Å": {"Na–P": 2.99, "K–K": 3.37}, "neighbours": {"K": "4 K (1 at 3.37 and 3 at 3.46 Å), 4 P at 3.43 Å and 3 Na at 3.43 Å [KP₄ tetrahedron, angles 98 to 119°]", "Na": "3 P at 2.99 Å and 6 K at 3.43 Å", "P": "3 Na at 2.99 Å and 8 K at 3.43 Å"}, "lowest_mixture_of_other_formulas": [{"formula": "K3P", "space_group": "P6_3/mmc", "share_of_atoms": 0.667, "formation_energy_eV_per_atom": -0.36, "structure_is_from": "the Materials Project"}, {"formula": "Na3P", "space_group": "P6_3/mmc", "share_of_atoms": 0.333, "formation_energy_eV_per_atom": -0.464, "structure_is_from": "the Materials Project"}], "energy_above_that_mixture_meV_per_atom": -24}, "notes_on_the_results": {"notes": ["Through its 3 P, Na shares corners with 6 Na (Na–P–Na 120°). That count leaves out K.", "The relaxed crystal is itself among the listed phases, one built by analogy with a form of K₂NaAs.", "No moments survive from a start with parallel spins.", "The band gap is direct, at Γ.", "At its size, the gap in r²SCAN+rVV10 is typically 20 to 40% too narrow, by our tests, and can be under half the real one."], "on_the_method": {"known_error": "On compounds with a large volume per atom in our tests, it missed measured formation enthalpies by 0.06 eV per atom and volumes by 1.7% on average. Its competing phases and elements may have used any of our builds. Put on one zero, their energies agreed within 0.13 meV per atom in nine of ten, but about one magnetic run in fifty ended in another state."}}, "run_times": {"relaxation_and_ground_state": ["The learned potential PET-MAD, first guess at the structure, which DFT may not use (8 atoms): 13 s on 4 vCPUs (Intel Xeon).", "r²SCAN+rVV10 single point, 2 runs (8 atoms): 8 s (196 k-points) and 15 s (75 k-points, spin-polarised) on 4 vCPUs.", "r²SCAN+rVV10 relaxation (8 atoms, 108 k-points, 5 steps): 10 s on 4 vCPUs (Intel Xeon).", "r²SCAN+rVV10 single point with band energies (8 atoms, 108 k-points, bands at 84 k-points): 5 s on 16 vCPUs (AMD EPYC).", "r²SCAN+rVV10 single point with band energies (8 atoms, 108 k-points, bands at 3 k-points): 7 s on 4 vCPUs (AMD EPYC).", "Together these used 4.9 vCPU-minutes."]}}